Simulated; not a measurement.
{"formula": "Na8As2S", "space_group": "C2/m", "property": "electric field gradients and quadrupole couplings", "method": {"name": "r²SCAN", "program": "dft", "known_error": "In our tests on 74 crystals, 83 quadrupole couplings of various elements lay typically 10% from the measured ones, and within 25% four times in five, though small ones can be far off."}, "notes": ["The gradients are for atoms at rest. Vzz is the tensor's principal value of largest size. A coupling is the size of eQVzz/h, for the isotope's tabulated quadrupole moment Q (Stone, IAEA, INDC(NDS)-0833, 2021). A site's number counts its element's sites in the structure's order."], "caution": "Some of these results are doubtful; see the notes after them.", "values": {"sites": {"Na1": {"Vzz_1e21_V_per_m2": 2.22, "asymmetry": 0.05, "isotope": "23Na", "quadrupole_coupling_size_MHz": 5.57, "highest_NQR_line_MHz": 2.79}, "Na2": {"Vzz_1e21_V_per_m2": 0.32, "asymmetry": 0.65, "isotope": "23Na", "quadrupole_coupling_size_MHz": 0.81, "highest_NQR_line_MHz": 0.432}, "Na3": {"Vzz_1e21_V_per_m2": 1.38, "asymmetry": 0.5, "isotope": "23Na", "quadrupole_coupling_size_MHz": 3.46, "highest_NQR_line_MHz": 1.8}, "Na4": {"Vzz_1e21_V_per_m2": -0.78, "asymmetry": 0.45, "isotope": "23Na", "quadrupole_coupling_size_MHz": 1.95, "highest_NQR_line_MHz": 1.01}, "As": {"Vzz_1e21_V_per_m2": -3.9, "asymmetry": 0.69, "Vzz_axis": "along b", "isotope": "75As", "quadrupole_coupling_size_MHz": 29.3, "highest_NQR_line_MHz": 15.8}, "S": {"Vzz_1e21_V_per_m2": 1.05, "asymmetry": 0.93, "isotope": "33S", "quadrupole_coupling_size_MHz": 1.76, "highest_NQR_line_MHz": 0.997}}}, "structure": {"cell": {"a": 17.136, "b": 4.896, "c": 6.736, "beta": 112.5}, "sites": [["Na", "4i", 0.0998, 0, 0.4275], ["Na", "4i", 0.1621, 0, 0.9468], ["Na", "4i", 0.2832, 0, 0.6976], ["Na", "4i", 0.4857, 0, 0.2274], ["As", "4i", 0.3338, 0, 0.3268], ["S", "2a", 0, 0, 0]], "relaxed_in": "r²SCAN", "starting_structure": "a calculated one from the Alexandria database"}, "ground_state": {"method": "r²SCAN", "program": "dft", "energy_above_hull_meV_per_atom": 36, "magnetic_order": "none"}, "notes_on_the_results": {"notes": ["By Löwdin's projections, As's p orbital along the axis of Vzz holds 1.63 electrons, and the two across it 1.59 each on average. These counts move charge from anions to cations, so they compare only between sites with like neighbours, and to about 0.03 electron. In our tests an imbalance of under 0.2 electron followed the gradient poorly.", "Where the asymmetry is near 1, Vzz's sign and axis say little.", "The remaining notes are on the crystal's structure and ground state.", "At its size, the gap in r²SCAN is typically 20 to 40% too narrow, by our tests, and can be under half the real one."]}, "run_times": {"this_property": ["r²SCAN single point with electric field gradients (11 atoms, 160 k-points): 21 s on 4 vCPUs (Intel Xeon).", "r²SCAN single point (11 atoms, 160 k-points): 30 s on 4 vCPUs (Intel Xeon).", "Together these used 3.4 vCPU-minutes."]}}